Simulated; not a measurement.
{"formula": "Ba5Sr2Ca2", "space_group": "P-1", "property": "a calculation that gave no result", "of": {"calculation": "a calculation under pressure"}, "method": {"name": "a calculation under pressure, for the crystal as relaxed in r²SCAN", "program": "The DFT code for the ground state"}, "caution": "The crystal's structure or ground state is in some doubt; see the notes after the results.", "structure": {"cell": {"a": 11.702, "b": 13.888, "c": 14.252, "alpha": 75.93, "beta": 67.82, "gamma": 89.97}, "sites": [["Ba", "2i", 0.0253, 0.1823, 0.2703], ["Ba", "2i", 0.0289, 0.6817, 0.2745], ["Ba", "2i", 0.0703, 0.0426, 0.8446], ["Ba", "2i", 0.0706, 0.5348, 0.8445], ["Ba", "2i", 0.2409, 0.124, 0.5045], ["Ba", "2i", 0.245, 0.6243, 0.5027], ["Ba", "2i", 0.4178, 0.7106, 0.1555], ["Ba", "2i", 0.4218, 0.2094, 0.1632], ["Ba", "2i", 0.4577, 0.0677, 0.7373], ["Ba", "2i", 0.4582, 0.5641, 0.7357], ["Sr", "2i", 0.1483, 0.4044, 0.38], ["Sr", "2i", 0.149, 0.9053, 0.3816], ["Sr", "2i", 0.3606, 0.3464, 0.6127], ["Sr", "2i", 0.3651, 0.8478, 0.6112], ["Ca", "2i", 0.1926, 0.7636, 0.9452], ["Ca", "2i", 0.198, 0.263, 0.9474], ["Ca", "2i", 0.3099, 0.4848, 0.0533], ["Ca", "2i", 0.31, 0.9881, 0.0542]], "relaxed_in": "r²SCAN", "starting_structure": "a calculated one from the Alexandria database"}, "ground_state": {"method": "r²SCAN", "program": "dft", "energy_above_hull_meV_per_atom": 20, "magnetic_order": "ferromagnetic", "kind_of_order_is_decided_in_this_method": false}, "notes_on_the_results": {"notes": ["A strained cell's calculation didn't finish.", "The remaining notes are on the crystal's structure and ground state.", "The crystal's relaxation began in space group P-3m1 with 9 atoms in the primitive cell, and didn't keep that symmetry.", "The magnetic order is undecided, since the runs disagree on how the lowest states rank. DFT often gives a metal weak moments that the real one lacks, so this one's may not be real."]}, "run_times": {"this_calculation": ["r²SCAN relaxation in a fixed cell, with its SCF unconverged, 2 runs (36 atoms, 48 k-points, spin-polarised): 56 min to 2.3 h each on 16 vCPUs (Intel Xeon).", "r²SCAN relaxation in a fixed cell, out of memory (36 atoms, 48 k-points, spin-polarised): 8 s on 32 vCPUs (Intel Xeon).", "Together these used 52 vCPU-hours."]}}